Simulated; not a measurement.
{"formula": "Zr2Fe", "space_group": "C2/m", "property": "magnetocrystalline anisotropy and orbital moments", "method": {"name": "r²SCAN with spin–orbit coupling, in the projected form, by second variation, summed by tetrahedra", "program": "dft", "known_error": "On 20 ferromagnetic metals in our tests, given their measured structures and orders, it had the measured easy direction for 16 and the anisotropy constant within a factor of two for 10, but another order can reverse its sign. r²SCAN has no unique form for spins that can tilt. On 60 random magnets with small cells, in the DFT code but with smearing, older PAW data and coarser k-meshes, the spin–orbit part in its multicollinear form, which we trust less, differed from the projected form's by a median of 21%, and had the other sign for 6. In the projected form, second variation came within 10% of self-consistent runs for 56 of the 58 of those that had both."}, "notes": ["The anisotropy is for 0 K, and includes the dipolar energy. We haven't tested the orbital moments against measurements.", "An element's sites are numbered as they come in the structure.", "The remaining notes are on the crystal's structure and ground state.", "r²SCAN puts the magnetic metals Cr, Fe and Co too low in energy beside many of their compounds, so one that has been made can seem unstable, most of all where that element is among its competing phases.", "r²SCAN can give a metal moments that are too large, or that the real one lacks, and can choose the wrong order."], "caution": "The crystal's structure or ground state is in some doubt; see the notes after the results.", "structure": {"cell": {"a": 11.099, "b": 3.349, "c": 7.511, "beta": 124.33}, "sites": [["Zr", "4i", 0.0867, 0, 0.3737], ["Zr", "4i", 0.3384, 0, 0.929], ["Fe", "4i", 0.3646, 0, 0.3234]], "relaxed_in": "r²SCAN", "starting_structure": "a calculated one from the Alexandria database"}, "values": {"anisotropy_constant_MJ_per_m3": 0.38, "anisotropy_energy_meV_per_magnetic_atom": 0.14, "easy_axis": "[−0.03 0 1]", "hard_axis": "[1 0 0.88]", "direction_is_clear_of_the_k_point_error": true, "orbital_moments_μB": {"spins along [−0.03 0 1]": {"Zr1": -0.009, "Zr2": -0.013, "Fe": 0.042}, "spins along b": {"Zr1": -0.004, "Zr2": -0.007, "Fe": 0.034}}}, "ground_state": {"method": "r²SCAN", "program": "dft", "energy_above_hull_meV_per_atom": 119, "magnetic_order": "antiferromagnetic"}, "notes_on_the_results": {"notes": ["In the calculated order, spins are parallel out to 4.28 Å, and opposed in all of the Fe–Fe pairs at 4.35 Å and in all at 4.89 Å. The real crystal's pattern can be another.", "Spin–orbit coupling is added to the collinear state by second variation. In r²SCAN the spin moments within atomic spheres are Zr1 ±0.16, Zr2 ±0.21, Fe ±1.76 μB.", "The easiest direction is [−0.03 0 1]. Spins along b cost 0.138 meV per magnetic atom more, and along [1 0 0.88], the hardest, 0.211. The barrier between the first two is K = 0.385 MJ/m³, to within about 0.014 from the k-points and how they are summed.", "In meV per magnetic atom, the energy along b less that along [−0.03 0 1] is made of +0.133 from spin–orbit coupling in second variation with smearing, +0.010 from removing the smearing and −0.005 from the dipolar fields between the atoms (without a sample's shape). Half the change in each element's spin–orbit energy is Zr +0.041, Fe +0.092. That splits what two elements cause together equally between them, and would add up to the first part if second order were exact.", "Orbital moments are means over a site's atoms, projected on orthogonalised (Löwdin) atomic orbitals, in second variation, and positive where parallel to the atom's spin.", "The dipolar part is summed over the spin density of the run without spin–orbit coupling. It leaves out each atom's field on itself, taking an atom to be all the points that lie nearest to it. With touching spheres as the atoms, it would be −0.004 meV per magnetic atom, in place of −0.005.", "In its projected form, r²SCAN sees the spin density only along the direction that is being tested, so a tilt of the spins away from that direction has no exchange field.", "The finest k-mesh has 1,440 points. The directions' energies are summed on it by tetrahedra, which have no smearing but converge more slowly with the k-mesh. The density, the spin and orbital moments and the elements' shares have a Gaussian smearing of 0.1 eV. The PAW data and the cutoff, of 561 eV, are the defaults of the DFT code.", "The remaining notes are on the crystal's structure and ground state.", "Another structure of this formula, a measured one (COD 1523794) in space group I4/mcm, lies 7 meV per atom below the crystal."]}, "run_times": {"this_property": ["r²SCAN single point (12 atoms, 180 k-points, spin-polarised): 44 s on 8 vCPUs (Intel Xeon).", "NumPy and SciPy, dipolar sum over the spin density: 8 s on 8 vCPUs (Intel Xeon).", "r²SCAN single point with force-theorem magnetic anisotropy, continued from the converged state (12 atoms, 180 k-points, 1,440-point k-mesh for the non-self-consistent bands, spin-polarised): 13 min on 8 vCPUs (Intel Xeon).", "Together these used 1.9 vCPU-hours."]}}